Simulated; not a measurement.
{"formula": "VFeAlC", "space_group": "P-3m1", "property": "electric field gradients and quadrupole couplings", "method": {"name": "r²SCAN", "program": "dft", "known_error": "In our tests on 74 crystals, none a known magnet or with a U, 83 quadrupole couplings lay typically 10% from the measured ones, but small ones can be far off, and in four salts with nearly degenerate d orbitals Fe's Mössbauer splittings were mostly 1.6 to 3 times too large."}, "notes": ["The gradients are for atoms at rest. Vzz is the tensor's principal value of largest size. A coupling is the size of eQVzz/h, for the isotope's tabulated quadrupole moment Q (Stone, IAEA, INDC(NDS)-0833, 2021). A site's number counts its element's sites in the structure's order.", "The gradients are those of the magnetic state, whose order, uneven filling of the orbitals or slight distortion can give a site a gradient or an asymmetry that the structure's symmetry forbids. Where it makes a site's atoms differ, the largest is given. An NQR line leaves out the hyperfine field of that order, which would split it.", "The remaining notes are on the crystal's structure and ground state.", "r²SCAN puts the magnetic metals Cr, Fe and Co too low in energy beside many of their compounds, so one that has been made can seem unstable, most of all where that element is among its competing phases.", "r²SCAN can give a metal moments that are too large, or that the real one lacks, and can choose the wrong order."], "caution": "Some of these results are doubtful; see the notes after them.", "values": {"sites": {"V": {"Vzz_1e21_V_per_m2": 1.45, "asymmetry": 0.0, "isotope": "51V", "quadrupole_coupling_size_MHz": 1.82, "highest_NQR_line_MHz": 0.391}, "Fe": {"Vzz_1e21_V_per_m2": -2.02, "asymmetry": 0.0}, "Al": {"Vzz_1e21_V_per_m2": -2.89, "asymmetry": 0.0, "Vzz_axis": "along c", "isotope": "27Al", "quadrupole_coupling_size_MHz": 10.2, "highest_NQR_line_MHz": 3.07}, "C1": {"Vzz_1e21_V_per_m2": 0.21, "asymmetry": 0.0}, "C2": {"Vzz_1e21_V_per_m2": 0.3, "asymmetry": 0.0}}}, "structure": {"cell": {"a": 2.849, "c": 12.759}, "sites": [["V", "2d", "1/3", "2/3", 0.0895], ["Fe", "2d", "1/3", "2/3", 0.4187], ["Al", "2d", "1/3", "2/3", 0.7421], ["C", "1a", 0, 0, 0], ["C", "1b", 0, 0, 0.5]], "relaxed_in": "r²SCAN", "starting_structure": "a guess, made by putting other elements into a known structure and scaling its cell"}, "ground_state": {"method": "r²SCAN", "program": "dft", "energy_above_hull_meV_per_atom": 166, "magnetic_order": "antiferromagnetic", "kind_of_order_is_decided_in_this_method": false}, "notes_on_the_results": {"notes": ["By Löwdin's projections, Al's p orbital along the axis of Vzz holds 0.98 electrons, and the two across it 0.72 each on average. These counts move charge from anions to cations, so they compare only between sites with like neighbours, and to about 0.03 electron. In our tests such counts followed large changes of a gradient, but not always those of about 10%.", "At V, Fe, C1 and C2, a coarser mesh of k-points may change the gradient by up to a quarter, or by 0.04 × 10²¹ V/m² where it is small.", "The remaining notes are on the crystal's structure and ground state.", "The magnetic order is undecided, since the lowest states are too close to rank with confidence."]}, "run_times": {"this_property": ["r²SCAN single point with electric field gradients, 2 runs (16 atoms, spin-polarised): 15 s (578 k-points) and 33 s (1,152 k-points) on 16 vCPUs (AMD EPYC).", "r²SCAN single point (16 atoms, 800 k-points, spin-polarised): 23 s on 16 vCPUs (AMD EPYC).", "Together these used 19 vCPU-minutes."]}}